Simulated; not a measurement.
{"formula": "Mg3CdO4", "space_group": "Pmn2_1", "property": "vacancy", "of": {"defect": "Mg vacancy", "site": ["Mg", "4b", 0.2488, 0.6642, 0.0006], "charge": 0}, "method": {"name": "r²SCAN supercell, relaxed in a fixed cell", "program": "dft", "known_error": "In 25 pure metals the vacancy's energy was 0.3 eV from the measured one on average and up to 1.1 eV off, and five vacancies other than O's in compounds with a gap were 0.2 to 1.1 eV too low; no alloy or metallic compound was checked, and of magnetic compounds only two oxides, whose O vacancies were 0.3 and 0.9 eV too high."}, "notes": ["It is in a supercell of 64 atoms that repeats every 10.3 Å.", "In the compound the chemical potential of Mg is at most its element's, and wherever it is lower, the vacancy costs less by as much.", "Only the neutral defect was calculated, though in a crystal with a gap a charged one may cost less.", "An element's sites are numbered in the order in which the structure lists them.", "The remaining notes are on the crystal's structure and ground state.", "The gap in r²SCAN is typically 20 to 30% too narrow, by our tests."], "caution": "Some of these results are doubtful; see the notes after them.", "structure": {"cell": {"a": 6.705, "b": 5.798, "c": 5.269}, "sites": [["Mg", "2a", 0, 0.1748, 0], ["Mg", "4b", 0.2488, 0.6642, 0.0006], ["Cd", "2a", 0, 0.8355, 0.5057], ["O", "2a", 0, 0.1978, 0.6256], ["O", "2a", 0, 0.8402, 0.0797], ["O", "4b", 0.2311, 0.3457, 0.127]], "relaxed_in": "r²SCAN", "starting_structure": "a calculated one from the Alexandria database"}, "values": {"formation_energy_with_its_atom_put_in_its_element_eV": 9.34, "the_same_with_no_atom_moved_eV": 9.95, "element_as": "hcp Mg (space group P6_3/mmc)", "change_of_net_moment_muB": 2.0}, "ground_state": {"method": "r²SCAN", "program": "dft", "energy_above_hull_meV_per_atom": 106, "magnetic_order": "none"}, "notes_on_the_results": {"notes": ["Those differ slightly, which adds to the error of any difference between the runs, and can by itself fail a check.", "Of the sites that DFT relaxed, the cheapest is Mg2.", "Relaxing moves the nearest atoms: 4 O by 0.27 Å outwards on average.", "The crystal's gap in r²SCAN is 2.77 eV, and the vacancy leaves 1.0 electrons in it, about 0.5 eV above the valence band, and 2.0 empty states in it, about 0.6 eV above the valence band. Further filled levels lie up to about 0.2 eV above the valence band.", "Many real oxides, nitrides and halides trap a hole on one or two anions beside a cation's vacancy, and a functional without exact exchange tends to spread it. So such a vacancy's empty levels may lie much deeper in the gap, and nothing here shows that it is a shallow acceptor.", "A learned potential (PET-OMat) gave DFT its first guesses, and found no other low minimum by pushing the atoms around this vacancy. From the undistorted crystal, DFT reached the same energy. Eight further starting structures for DFT had a new bond between two of the vacancy's anions. Those gave no clearly lower form. Also relaxed: Mg1 from its first guess, 0.01 eV higher (its largest move is O's 0.30 Å and its highest filled level lies about 0.6 eV above the valence band); Mg1 from a starting structure with bonded anions, 0.40 eV higher (its largest move is O's 0.87 Å, its shortest new contact is O–O at 1.52 Å and its highest filled level lies about 0.8 eV above the valence band); Mg2 from a starting structure with bonded anions, 0.49 eV higher (its largest move is O's 1.39 Å, its shortest new contact is O–O at 1.51 Å and its highest filled level lies about 0.7 eV above the valence band); Mg2 from a starting structure with bonded anions, 0.64 eV higher; Mg2 from a starting structure with bonded anions, 0.73 eV higher; Mg1 from a starting structure with bonded anions, 0.75 eV higher; Mg1 from a starting structure with bonded anions, 1.29 eV higher; Mg2 from a starting structure with bonded anions, 1.43 eV higher; Mg1 from a starting structure with bonded anions, 1.46 eV higher.", "The remaining notes are on the crystal's structure and ground state.", "Another structure of this formula, one built by analogy with a form of Ca₃CdO₄, in space group Cmmm, lies 29 meV per atom below the crystal."]}, "run_times": {"this_property": ["The learned potential PET-OMat, relaxations of a supercell with a vacancy (63 atoms, 2 defect positions): 40 s on 16 vCPUs (AMD EPYC).", "r²SCAN relaxation in a fixed cell, 15 runs (2×2×2 k-mesh): from 13 s (63 atoms, 7 steps) to 2.2 min (63 atoms, spin-polarised, 8 steps) on 16 vCPUs, summing to 10 min.", "r²SCAN single point, 30 runs (63 atoms, spin-polarised): from 15 s to 1.9 min (both of those: 2×2×2 k-mesh) on 16 vCPUs, summing to 16 min.", "r²SCAN single point, 2 runs (16 atoms): 7 s (32 k-points) and 14 s (108 k-points) on 4 vCPUs (Intel Xeon).", "r²SCAN single point, 2 runs (63 atoms, 2×2×2 k-mesh, spin-polarised): 84 s to 1.7 min each on 16 vCPUs (Intel Xeon).", "Together these used 8.2 vCPU-hours.", "Its runs, timed or not, include those on the perfect crystal, but not any shared ones behind its element's energy."]}}